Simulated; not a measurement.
{"formula": "BeZnSi2As4", "space_group": "I-4", "property": "point defect", "of": {"defect": "As vacancy"}, "method": {"name": "DD-RSH-CAM supercell at one k-point, with the atoms held where r²SCAN left them after a search in PBEsol, and corrected for its size", "program": "VASP 6.6.1, with our DFT code for the band gap and the permittivities, and pydefect 0.10.1 for the correction", "known_error": "Seven anion vacancies' levels were 0.2 eV from measured ones on average."}, "notes": ["Charges from +3 to −1 were calculated, in a supercell of 48 atoms whose images lie 10.2 Å apart. There, at one mean-value k-point, away from Γ, VASP relaxed 13 defect structures with PBEsol, and then, with r²SCAN, the best at each charge that the defect held. A relaxation stops, often at its first step in the second functional, once it is predicted to gain under 4 meV more in the first or 8 meV in the second, and that gain is counted. One that runs out of steps may have up to 50 meV left. The size correction (after Kumagai and Oba) uses a static permittivity of 11.5 to 11.7 by axis.", "Only the nearest neighbours are listed, so longer bonds may be left out.", "The remaining notes are on the crystal's structure and ground state.", "The gap in r²SCAN is typically 20 to 30% too narrow, by our tests."], "values": {"host_band_gap_eV": 1.76, "stable_charges": [1, 0, -1], "transition_levels": [{"charges": "+1/0", "above_valence_band_eV": 0.53, "below_conduction_band_eV": 1.23}, {"charges": "0/-1", "above_valence_band_eV": 0.8, "below_conduction_band_eV": 0.96}]}, "structure": {"cell": {"a": 5.464, "c": 10.814}, "sites": [["Be", "2a", 0, 0, 0], ["Zn", "2c", 0, 0.5, 0.25], ["Si", "2b", 0, 0, 0.5], ["Si", "2d", 0, 0.5, 0.75], ["As", "8g", 0.2374, 0.248, 0.8802]], "relaxed_in": "r²SCAN", "starting_structure": "a calculated one from the Open Quantum Materials Database"}, "ground_state": {"method": "r²SCAN", "program": "our DFT code", "energy_above_hull_meV_per_atom": 10, "magnetic_order": "none"}, "notes_on_the_results": {"notes": ["VASP then ran DD-RSH-CAM on three of the defect's structures and on the perfect cell, with the atoms held. Those are the states that were stable in r²SCAN or might become so, and the hybrid hasn't tested any other charge. The valence-band top is the perfect cell's highest level, moved by r²SCAN's step from its k-point to the true top, and the gap of 1.8 eV is DD-RSH-CAM's by our DFT code. DD-RSH-CAM's share of exact exchange falls from 100% at short range to 10% at long range, which is the inverse of the crystal's electronic permittivity, and is half way between at 0.4 Å.", "As the Fermi level rises through the gap, the defect's charge goes from +1 to 0, then −1. (+1/0) lies 0.53 eV above the valence-band top and 1.23 eV below the conduction-band bottom. (0/−1) lies 0.80 eV above the valence-band top and 0.96 eV below the conduction-band bottom.", "Counting from the valence-band top, the study from r²SCAN's energies, in HSE06's gap of 1.8 eV, has (+1/0) at 0.57 eV; (0/−1) at 0.72 eV. That puts (+1/0) 1.19 eV and (0/−1) 1.04 eV below HSE06's conduction-band bottom.", "At a charge of +1, its nearest Be (at first 2.28 Å away) moves about 0.45 Å outwards, its 2 nearest Si (at first 2.37 Å away) move about 0.2 Å inwards, and its nearest Zn (at first 2.42 Å away) moves about 0.2 Å outwards. At a charge of 0, with one unpaired electron and 42% of the atoms' spin on two Si, its nearest Be (at first 2.28 Å away) moves about 0.45 Å outwards, its 2 nearest Si (at first 2.37 Å away) move about 0.2 Å inwards, and its nearest Zn (at first 2.42 Å away) moves about 0.75 Å inwards. At a charge of −1, one Zn atom nearby moves 1.3 Å towards the site, and then has 2 Si at 2.52 to 2.62 Å and 2 As at 2.63 to 2.97 Å."]}, "run_times": {"this_property": ["Our DFT code, r²SCAN DFPT permittivity and Born charges with their ground state (8 atoms, 128 k-points, 432-point k-mesh for the density and further k-points of its own for the field's response): 45 s on 16 vCPUs (AMD EPYC).", "Our DFT code, RPA@r²SCAN dielectric matrix at one q-point with its ground state (8 atoms, 4 k-points, 673 empty bands, 150 eV screening cutoff): 11 s on 16 vCPUs (AMD EPYC).", "Our DFT code, DD-RSH-CAM single point (8 atoms, 5×5×5 k-mesh): 71 s on 16 vCPUs (AMD EPYC).", "Our DFT code, DD-RSH-CAM's screened stand-in single point with band energies (8 atoms, 5×5×5 k-mesh, bands at 4 k-points): 2.1 min on 16 vCPUs (AMD EPYC).", "Our DFT code, r²SCAN single point (8 atoms, 75 k-points): 8 s on 4 vCPUs (AMD EPYC).", "Our DFT code, HSE06 single point with band energies (8 atoms, 5×5×5 k-mesh, bands at 4 k-points): 80 s on 16 vCPUs (AMD EPYC).", "Our DFT code, r²SCAN single point with band energies (8 atoms, 128 k-points, bands at 4 k-points): 11 s on 4 vCPUs (AMD EPYC).", "Our DFT code, r²SCAN DFPT Γ-point phonons, permittivity and Born charges with their ground state (8 atoms, 128 k-points, 432-point k-mesh for the density and further k-points of its own for the field's response): 55 s on 16 vCPUs (AMD EPYC).", "pydefect, finite-size charge corrections, 14 runs: 2 to 3 s each on 4 vCPUs (AMD EPYC), summing to 39 s.", "Its runs, timed or not, include those on the perfect crystal, and the semilocal search for the defect's structures."]}}